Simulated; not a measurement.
{"formula": "LaRhIrSnP", "space_group": "P4/nmm", "property": "optical response and colour of a metal", "method": {"name": "r²SCAN", "program": "dft", "known_error": "In our tests on 21 metals, its reflectance near 633 nm missed the measured one by 4 percentage points in the median, but by 19 to 28 in copper, TiN and AuAl₂, and in an earlier test by 38 in VN."}, "notes": ["The spectrum is that of independent particles, without local fields or spin–orbit coupling. The free electrons' damping isn't calculated, but taken as 0.1 eV. The transitions between bands are smeared by 0.1 eV, and their lifetimes, which would smooth peaks and dips, are left out.", "A reflectance is a flat surface's at normal incidence, and the colour is that of its mirror reflection in daylight. They and ε are means over polarisations. The film is free-standing and has that mean ε, and the sunlight is AM1.5G. The sphere is far smaller than the wavelength, and a value for a range is a mean over photon energy.", "r²SCAN misplaces the f levels of La, so the transitions from or to them are unreliable.", "The lowest plasmon is taken as the first energy at which ε₁ rises through zero with an ε₂ under 2, or under 5 if that zero is sharp. The strongest peak of energy loss can lie far higher. Over 8 eV ε₁ often grazes zero, so the plasmon can be many eV wide, and another zero could have counted. Its energy hasn't been tested against measurement."], "structure": {"origin_choice": 2, "cell": {"a": 4.138, "c": 11.008}, "sites": [["La", "2c", 0.25, 0.25, 0.2344], ["Rh", "2c", 0.25, 0.25, 0.6702], ["Ir", "2a", 0.75, 0.25, 0], ["Sn", "2b", 0.75, 0.25, 0.5], ["P", "2c", 0.25, 0.25, 0.8781]], "relaxed_in": "r²SCAN", "starting_structure": "a calculated one from the Open Quantum Materials Database"}, "values": {"unscreened_plasma_energy_of_free_electrons_eV": 3.58, "least_unscreened_plasma_energy_over_polarisations_eV": 2.54, "polarisation_of_plasmon_and_onset": "across c", "lowest_plasmon_eV": 15.41, "interband_onset_eV": null, "reflectance_percent": {"450 nm": 42, "550 nm": 49, "633 nm": 48, "650 nm": 49}, "permittivity_at_633_nm": {"ε1": 5.6, "ε2": 19}, "interband_ε2": {"0.5 eV": 25, "0.75 eV": 21, "1 eV": 25, "1.25 eV": 26, "1.5 eV": 19, "2 eV": 19, "3 eV": 15, "5 eV": 11}, "colour_CIELAB": {"L*": 75, "a*": -1, "b*": 6, "C*": 6}, "sunlight_absorbed_by_an_opaque_piece_percent": 49, "daylight_through_a_10_nm_film_percent": 26, "width_of_hyperbolic_range_eV": 0.0, "absorption_of_a_small_sphere_in_water_um2_per_um3": {"400 to 700 nm": 14, "700 to 1350 nm": 5.3}, "mean_interband_ε2_from_800_to_2500_nm": 23}, "ground_state": {"method": "r²SCAN", "program": "dft", "energy_above_hull_meV_per_atom": 40, "magnetic_order": "none"}, "notes_on_the_results": {"notes": ["The free electrons' plasma energy is 3.58 eV (4.0 across c and 2.5 along c). The plasmon is given for light polarised across c, where the crystal conducts best. That polarisation's ε₁ first rises through zero at 0.79 eV, but with an ε₂ of 21 that is too damped to count as a plasmon. The lowest zero that is sharp, or has little loss, is the plasmon at 15.41 eV.", "Up to 8 eV, the mean ε₂ of the transitions between bands has a local peak of 26 at 1.2 eV. For light polarised across c, the ε₂ of the transitions between bands is already over 1 at 0.3 eV, the lowest energy that is looked at, so no onset is given. A clear window, in which it stays under 1 just above the plasmon, is looked for only where the plasmon lies under 5 eV.", "At 633 nm, depending on the polarisation, it reflects 51% across c and 42% along c, a contrast of 9 points.", "The absorption of a small sphere of it in water has no strong, clear peak between 0.5 and 5 eV, but rises to 43 μm² per μm³ by 5 eV. The sphere's plasmon needs ε₁ near −3.5 and a small ε₂.", "From 4.42 eV to 5.07 eV, ε₁ is negative for one polarisation and positive for another, and that is the widest of several such stretches. But to count as hyperbolic it has to be larger in size than ε₂ in both, and no such range is 0.05 eV wide. Within that stretch it comes nearest at 4.58 eV, where ε is 1.7 + 10i across c and −1.8 + 11i along c."]}, "run_times": {"this_property": ["r²SCAN single point with independent-particle optics (10 atoms, 324 k-points, 162-point k-mesh for the optics, 165 bands, k·p interpolation between the k-points): 2.6 min on 4 vCPUs (Intel Xeon)."]}}